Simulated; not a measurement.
{"material": "amorphous Si₀.₆Pr₀.₄O₁.₈ on SiGe₃", "family": "amorphous insulators on silicon, germanium and other cubic channels", "design": {"channel": "SiGe3", "host": "Si", "guest": "Pr", "share": 0.4, "nitrogen": 0}, "what": "band alignment of amorphous Si₀.₆Pr₀.₄O₁.₈ and SiGe₃(001), as the mean of 10 stacks", "method": "A stack is periodic, with two abrupt interfaces on SiGe₃(001), and has no native oxide, interlayer, hydrogen or fixed charge. The insulator has just enough extra anions to take the electrons of the faces' cut bonds. The channel is an unstrained, ordered cell of eight atoms, and not a random alloy. The insulator was melted and quenched between the faces by the learned potential PET-MAD, with every mass set to 25 u, under restraints that keep the channel whole, its back bonds free of anions, the anions apart and the film unpolarised. Then r²SCAN relaxed it for up to about eight steps at one k-point, with the channel's inner planes held, and lined up the two sides by the potentials at their atoms. The insulator's edges are medians over 6 cells of the glass alone, which PET-MAD quenched and r²SCAN relaxed. They are from PBE0 with 1/ε∞ of exact exchange, in one snapshot of PET-MAD's zero-point and 300 K vibrations. The channel's edges are HSE06's at r²SCAN's lattice, with the valence edge raised as spin–orbit coupling raises r²SCAN's. The code is our DFT code, but for the channel's lattice and spin–orbit shift and the glass's ε∞, which are VASP's. The optical permittivity is from r²SCAN in VASP.", "check_against_measurements": {"summary": "This method failed its check, against internal photoemission from one group on 12 channels and photoemission from seven groups on silicon. Between channels, a change in the insulator's conduction edge over the channel's valence edge was 0.68 eV off (root mean square), where 0.5 was allowed and predicting no change gives 0.70. A change of insulator was 0.69 eV off for electrons, against 0.64, and 0.87 for holes, against 0.92. Without silica, both were about twice as far off as predicting no change. Against internal photoemission, the conduction edges of insulators other than silica lay 0.5 eV too low on silicon, on average, and 0.5 eV too high on germanium. Barriers for holes were 0.7 eV too high on average, and Al₂O₃'s and HfO₂'s on silicon 0.9 to 2.3 eV too high. Nine of the alloy channels weren't compared, SiGe among them. The channel's gap, which the barrier for electrons subtracts, is unchecked, as are the density, the permittivity and the bonds.", "properties": {}}, "known_limit": "Where our DFT code holds a lanthanide's 4f shell in the core, it uses pslibrary's PAW files with an added f projector. That projector was set by agreement with VASP, so a repeat in VASP isn't wholly independent.", "caveats": ["The potential feels no long-range field, and it sets where the ions near the interface end up, and so the interface's dipole. Melting eight pairs again in r²SCAN moved their mean barriers by up to 0.7 eV, and the standard errors leave that out.", "A stack has a gap if r²SCAN gives it over 0.3 eV at its one k-point. The others are averaged in, and the mean is unsound if they are the majority.", "The learned potential treated Pr as La. DFT has Pr with its 4f shell in the core, so the edges leave out any 4f levels.", "By our own rule, a cell is partly crystallised if its cations' strongest Bragg peak is over half a perfect crystal's. Glassy ones have 0.15 to 0.4 of it, and some lie between.", "The hybrid's gaps of these glasses can miss those of real films by about 2 eV either way. Silica's is 9.9 eV against a measured 8.9 (Afanas'ev and Stesmans, 2000)."], "percent_of_stacks_with_a_gap": 90.0, "channel_gap_ev": 0.817, "values": {"electron_barrier_ev": 3.258, "hole_barrier_ev": 3.117, "insulator_gap_ev": 7.192, "density_g_cm3": 4.162, "optical_permittivity": 2.95}, "standard_errors_of_sampling": {"electron_barrier_ev": 0.106, "hole_barrier_ev": 0.099, "insulator_gap_ev": 0.12, "density_g_cm3": 0.044, "optical_permittivity": 0.02}, "standard_deviation_between_stacks_ev": 0.238, "with_the_glass_edges_from": {"r2scan": {"electron_barrier_ev": 2.483, "hole_barrier_ev": 1.574}, "hse06": {"electron_barrier_ev": 2.788, "hole_barrier_ev": 2.328}, "dielectric_dependent_pbe0_at_rest": {"electron_barrier_ev": 3.405, "hole_barrier_ev": 3.303}}, "partly_crystallised_but_counted_with_the_rest": {"stacks": "0 of 10", "cells_of_the_glass": "0 of 6"}, "definitions": "The barrier for holes is the channel's valence edge less the insulator's, and that for electrons is the insulator's conduction edge less the channel's. By our own rule, the glass's valence edge passes over one filled level for every 20 anions, which in oxides usually puts it 0.2 to 0.7 eV under the highest, and with nitrogen can put it further. Its conduction edge passes over up to as many empty levels that are spread over fewer than ten atoms.", "run_times": ["r²SCAN and HSE06 on the channel's crystal in our DFT code (8 atoms): 227 s on 16 vCPUs (AMD EPYC).", "melt, quench and vibrations of the glass with PET-MAD, 6 runs (112 atoms): 1,250 to 3,687 s each on 4 vCPUs (AMD EPYC, Intel Xeon).", "r²SCAN relaxation of the glass in our DFT code, 6 runs (112 atoms): 266 to 708 s each on 16 vCPUs (Intel Xeon).", "levels of the glass in our DFT code, once with HSE06 and twice with dielectric-dependent PBE0, 6 runs (112 atoms): 241 to 460 s each on 16 vCPUs (AMD EPYC, Intel Xeon).", "melt and quench of the insulator on the channel with PET-MAD, 10 runs (230 atoms): 433 to 1,594 s each on 16 vCPUs (AMD EPYC, Intel Xeon).", "r²SCAN relaxation of the stack in our DFT code, 10 runs (230 atoms): 248 to 857 s each on 16 vCPUs (AMD EPYC, Intel Xeon)."]}